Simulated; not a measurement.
{"formula": "Bi2FeF11", "space_group": "Ibam", "property": "relaxed structure and formation energy", "method": {"name": "r²SCAN+U (U = 2.5 eV on Fe)", "program": "dft", "known_error": "On oxides and halides with a U in our tests, it missed measured formation enthalpies by 0.03 eV per atom and volumes by 1% on average. Its competing phases and elements may have used any of our builds. Put on one zero, their energies agreed within 0.13 meV per atom in nine of ten, but about one magnetic run in fifty ended in another state."}, "notes": ["A learned potential took the relaxation's first steps, and DFT finished it. No distortion of lower symmetry was looked for, except any that an order of spins or orbitals brings, so the crystal may be unstable against one.", "The values with spin–orbit coupling rest on a further run, with no atom moved and the spins started along c. All the others leave it out. In our tests on four compounds of Pb, formation energies lay 0.12 eV per atom below measured enthalpies on average without the coupling, and 0.03 below with it.", "The hull is built from a list of measured and predicted phases of these elements, in the same method. Most of those were relaxed by a learned potential and then loosely by DFT, which in a few left the potential's cell as it was.", "The energies of the metals with a U, and of O₂, F₂ and Cl₂, each have a shift that is fitted to measured formation enthalpies.", "In our tests on fluorides of Cr and Co, the method favoured the metal's higher valence by about 0.2 eV per metal atom, which bears on the energy above the hull.", "The states at the Fermi level are averaged over about 0.1 eV.", "A label such as F1 counts that element's sites, in the structure's order.", "The formation energy is relative to rhombohedral Bi, Fe's fitted energy and F₂'s fitted energy.", "Our list of phases has no other structure of this formula, so none was compared.", "r²SCAN+U can choose the wrong magnetic order, or give one to a crystal that really has none."], "caution": "Some of these results are doubtful; see the notes after them.", "values": {"formation_energy_eV_per_atom": -2.206, "energy_above_hull_meV_per_atom": 138, "band_gap_eV": 0.0, "states_at_fermi_level_per_eV_per_atom": 0.13, "unenhanced_sommerfeld_coefficient_mJ_per_K2_per_mol_of_atoms": 0.31, "density_g_per_cm3": 5.4, "volume_Å3_per_atom": 15.0, "magnetic_order": "antiferromagnetic", "kind_of_order_is_decided_in_this_method": false, "net_moment_μB_per_formula_unit": 0.0, "formation_energy_with_spin_orbit_eV_per_atom": -2.123, "band_gap_with_spin_orbit_eV": 0.0, "states_at_fermi_level_with_spin_orbit_per_eV_per_atom": 0.13, "dimensions_of_bonding": 3, "is_polar": false, "nearest_neighbours_Å": {"Fe–F": 1.88, "Bi–F": 2.07}, "neighbours": {"Bi": "7 F at 2.07 to 2.30 Å", "Fe": "8 F (4 at 1.88 and 4 at 2.51 Å)", "F1": "2 Bi at 2.17 Å (180° apart)", "F2": "2 Bi at 2.12 and 2.22 Å (159° apart)", "F3": "1 Fe at 1.88 Å and 1 Bi at 2.30 Å (Fe–F–Bi 171°)", "F4": "1 Bi at 2.07 Å and 1 Fe at 2.51 Å (Bi–F–Fe 147°)"}, "lowest_mixture_of_other_formulas": [{"formula": "BiF5", "space_group": "I4/m", "share_of_atoms": 0.429, "formation_energy_eV_per_atom": -1.958, "structure_is_from": "the Materials Project"}, {"formula": "BiF3", "space_group": "Pnma", "share_of_atoms": 0.286, "formation_energy_eV_per_atom": -2.628, "structure_is_from": "the Materials Project"}, {"formula": "FeF3", "space_group": "R-3c", "share_of_atoms": 0.286, "formation_energy_eV_per_atom": -2.638, "structure_is_from": "the Materials Project"}], "energy_above_that_mixture_meV_per_atom": 138}, "structure": {"cell": {"a": 8.187, "b": 9.949, "c": 10.316}, "sites": [["Bi", "8j", 0.1321, 0.3108, 0], ["Fe", "4a", 0, 0, 0.25], ["F", "4d", 0.5, 0, 0], ["F", "8j", 0.1376, 0.7135, 0], ["F", "16k", 0.0763, 0.1315, 0.1334], ["F", "16k", 0.2426, 0.4044, 0.1563]], "relaxed_in": "r²SCAN+U (U = 2.5 eV on Fe)", "before_relaxation": {"source": "a calculated one from the Alexandria database", "space_group": "Ibam", "cell": {"a": 8.34, "b": 10.09, "c": 10.515}, "sites": [["Bi", "8j", 0.1284, 0.3093, 0], ["Fe", "4a", 0, 0, 0.25], ["F", "4d", 0.5, 0, 0], ["F", "8j", 0.1381, 0.7146, 0], ["F", "16k", 0.0759, 0.1285, 0.1331], ["F", "16k", 0.2333, 0.4004, 0.1592]]}}, "notes_on_the_results": {"notes": ["Through its 7 F, Bi shares corners with 3 Bi and 4 Fe. Through its 8 F, Fe shares corners with 8 Bi.", "The magnetic order is undecided, since the lowest states are too close to rank with confidence.", "Occupations of the d shells' natural orbitals, out of 1 for each spin, with U = 2.5 eV on Fe: Fe, majority 0.99 × 4, 0.98 and minority 0.22, 0.12 × 2, 0.10, 0.09.", "The electrons with a U may settle in several states, and this is the lowest that a search found in this cell.", "Its Fermi level lies about 1.0 eV below a gap of about 1.1 eV, with 8 holes between them for every 56 atoms.", "The crystal comes out as a metal with its U, which suits insulators: a U favours moments, and an order of charges or orbitals that would open a gap can be missed."]}, "run_times": {"relaxation_and_ground_state": ["The learned potential PET-OMat, first guess at the structure, which DFT may not use (28 atoms): 15 s on 4 vCPUs (AMD EPYC).", "r²SCAN+U single point, 3 runs (28 atoms, 3×3×3 k-mesh, spin-polarised): 21 to 27 s each on 4 vCPUs (AMD EPYC), summing to 74 s.", "r²SCAN+U single point, 14 runs (spin-polarised): from 10 s (28 atoms, 45 k-points, light settings) to 97 s (112 atoms, 16 k-points, light settings) on 16 vCPUs, summing to 7.0 min.", "r²SCAN+U search for the lowest filling of the orbitals, 2 runs (spin-polarised, light settings): 30 s (28 atoms, 2×2×2 k-mesh) and 42 s (56 atoms, 4 k-points) on 4 vCPUs (AMD EPYC).", "r²SCAN+U relaxation (28 atoms, 96 k-points, spin-polarised, 8 steps): 55 s on 16 vCPUs (AMD EPYC).", "r²SCAN+U single point (28 atoms, 45 k-points, light settings): 35 s on 4 vCPUs (AMD EPYC).", "r²SCAN+U single point with band energies (56 atoms, 108 k-points, bands at 78 k-points, spin-polarised): 2.6 min on 16 vCPUs (Intel Xeon).", "r²SCAN+U single point with density of states (56 atoms, 30 k-points, 240-point k-mesh for the density of states, spin-polarised): 91 s on 16 vCPUs (AMD EPYC).", "r²SCAN+U+SOC single point with density of states (56 atoms, 30 k-points, 240-point k-mesh for the density of states): 8.1 min on 16 vCPUs (Intel Xeon).", "Together these used 5.6 vCPU-hours."]}}